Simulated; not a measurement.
{"step": "CN* → C* + N*", "face": "RuAl(110)", "about": "Part of a network of reactions for the thermal atomic layer deposition of RuAl on itself. The slab was cut from the crystal at rev-vdW-DF2's lattice (a = 2.993 Å), and is 6.3 Å thick, with its lowest 50% of atoms held and Al and Ru outermost. In rev-vdW-DF2 its surface energy is 42% above that of the lowest face that was tried, (100), at chemical potentials midway between those of the film's equilibria with its two neighbouring solids. In rev-vdW-DF2's tests of this slab with Cl, CO and an adatom, a finer k-mesh than the energies' moved an energy of adsorption by up to 0.007 eV (0.4%), a wider cell (where the site was the same) by 0.01 eV (0.6%), and more held layers by 0.05 eV (2.7%), where the percentages are of those energies' mean size. The clean slab has no moment in rev-vdW-DF2, but r²SCAN+rVV10 has a magnetic state that is 1 meV an atom lower, which isn't used.", "method": "Plane-wave PAW DFT in our DFT code. rev-vdW-DF2 made the structures and vibrations, from starts that learned potentials proposed, and r²SCAN+rVV10, optB88-vdW and RPBE are single points on those structures. optB88-vdW is close kin to rev-vdW-DF2, so their agreement shows little, and RPBE has no dispersion, so it binds large fragments too weakly. A star marks what is adsorbed. Each fragment is alone in its cell on a clean face, where a film that grows is crowded and rough. Energies are electronic, with no zero-point energy unless they say so. The slab is Al32Ru32, with its lowest 32 atoms held, in a cell of 1.01 nm² by 22.5 Å, with a dipole correction. Its k-mesh is 2×2 shifted for structures and 3×3 for energies, which are extrapolated from a Gaussian smearing of 0.2 eV. Each energy had a search for lower electronic states. rev-vdW-DF2's also tested for a magnet, and the other methods have spin only where it found one. Wavenumbers are with the slab held still, so by the reduced mass the stretch of a bond to one of its atoms is too low, by up to about half where that atom is much the lighter. Reactants and products are each at their lowest found, and apart, from runs that aren't among those timed here. Atoms count as bonded within 1.22 times the sum of their covalent radii plus 0.1 Å, and hollows of different stacking aren't told apart.", "search": "The learned potential PET-MAD began 18 scans and 40 guesses with the bonds half made, and refined the lowest, which it also tried at 24 other places. Another learned potential climbed from 32 copies of the lowest tops. DFT tried 3 of the lowest paths, and a lower one may exist. Moves between sites and conformers are taken to be faster than the step. One calculator jumped between all these structures, which is the likely cause of any warning on its trajectory's energy.", "known_errors": ["Against 15 barriers of small molecules on Ru, Rh, Ir and NiAl, derived from measurements (three are those of functionals that match molecular beams, one of them RPBE), the mean absolute error was 0.41 eV (46% of the mean size) in rev-vdW-DF2, 0.50 (55%) in r²SCAN+rVV10, 0.35 (39%) in optB88-vdW and 0.16 (18%) in RPBE. On average rev-vdW-DF2 put the 7 from the gas 0.56 eV (77%) too low, the 5 splittings on the surface 0.29 eV (31%) too low and the 3 recombinations 0.28 eV (22%) too high. In rev-vdW-DF2, 29 differences between them of over 0.2 eV (0.87 on average) were 58% off, and 86% had the right sign. So rev-vdW-DF2 missed our pass mark (0.2 eV and 25%, with differences under 50% off and 85% right in sign). RPBE met it. Trends between faces are barely tested. No measured case had a halogen, a precursor or a large ligand, or was on Mo or a silicide.", "A random 162 steps were searched again on PET-MAD alone, about three times as hard and from another seed. In rev-vdW-DF2 its top was over 0.1 eV lower (about 14% of a typical barrier) in 24, and that much higher in 11. Only 10 of the lower ones were converged saddles that lead to the products, and those were at most 0.5 eV lower.", "As a test of the program alone, VASP made r²SCAN+rVV10 single points on the same structures for 1099 steps of smaller fragments without spin. Its barriers differed from our DFT code's by a mean 0.004 eV (0.6% of their mean size), and by at most 0.03."], "outcome": "The top is a saddle that was converged on DFT's forces, with a negative curvature along its mode. DFT relaxations from its two sides gave the structures before and after it. Those could stop at 0.05 eV/Å, so either may be a shelf and no true minimum.", "top_above_the_reactants_eV": {"rev-vdW-DF2": 1.41, "r²SCAN+rVV10": 1.45, "optB88-vdW": 1.47, "RPBE": 1.77, "range": "0.36 eV, 24% of their mean size (0.06 eV without RPBE)"}, "reaction_energy_eV": {"rev-vdW-DF2": -0.55, "r²SCAN+rVV10": -0.65, "optB88-vdW": -0.49, "RPBE": -0.47, "range": "0.18 eV, 33% of their mean size (0.16 eV without RPBE)", "signs": "agree"}, "rates": {"about": "By transition-state theory, at kT/h over the highest in free energy of the top and the two sides, with no tunnelling, diffusion or count of equivalent paths. Where two fragments meet, a constant is per site, and is to be multiplied by both coverages. The adsorbate's atoms vibrate harmonically on a rigid slab, with imaginary modes and those under 50 cm⁻¹ raised to that, which understates the entropy of what is loosely bound.", "°C": [200, 300, 400], "forward": {"rev-vdW-DF2_zero_point_change_to_the_top_eV": -0.04, "rev-vdW-DF2_prefactor_over_the_top_at_300_°C_per_s": "2.9e+12", "log10_rate_constant_per_s": {"rev-vdW-DF2": [-2.2, 0.4, 2.2], "r²SCAN+rVV10": [-2.6, 0.1, 1.9], "optB88-vdW": [-2.8, -0.2, 1.7], "RPBE": [-5.9, -2.7, -0.5], "range": [3.7, 3.1, 2.7], "range_without_RPBE": [0.6, 0.6, 0.5]}}, "backward": {"rev-vdW-DF2_zero_point_change_to_the_top_eV": -0.01, "rev-vdW-DF2_prefactor_over_the_top_at_300_°C_per_s": "2.6e+12", "log10_rate_constant_per_s": {"rev-vdW-DF2": [-8.5, -4.8, -2.2], "r²SCAN+rVV10": [-9.9, -6.0, -3.3], "optB88-vdW": [-8.5, -4.8, -2.2], "RPBE": [-11.4, -7.2, -4.3], "range": [2.9, 2.4, 2.1], "range_without_RPBE": [1.4, 1.2, 1.1]}}}, "in_rev-vdW-DF2": {"apart": {"CN*": "C to 2 Al and 1 Ru; N to 2 Al and 1 Ru", "C*": "C to 2 Al and 2 Ru", "N*": "N to 1 Al and 2 Ru"}, "along_the_path": {"before": {"eV_against_the_top_on_the_structures_mesh": -1.36, "parting_C1–N2_Å": 1.24, "bonded": "C to 2 Al and 1 Ru; N to 2 Al and 1 Ru"}, "top": {"eV_against_the_top_on_the_structures_mesh": 0.0, "parting_C1–N2_Å": 1.74, "bonded": "C to 2 Al and 3 Ru; N to 1 Al and 2 Ru"}, "after": {"eV_against_the_top_on_the_structures_mesh": -0.9, "parting_C1–N2_Å": 2.7, "bonded": "C to 2 Al and 3 Ru; N to 1 Al and 2 Ru"}}, "at_the_top": {"bonds_to_the_slab_Å": {"C1–Al(s)": [2.0, 2.0], "C1–Ru(s)": [2.04, 2.05, 2.1], "N2–Al(s)": [1.87], "N2–Ru(s)": [1.92, 2.02]}, "own_bonds_Å": {"C1–N2": 1.74}, "bader_charge_e": -2.2, "bader_charges_e": {"C1": -1.12, "N2": -1.08}, "work_function_eV": {"clean": 4.91, "with_it": 4.96}, "d_band_centre_of_the_bonded_atoms_when_clean_eV": -0.9, "largest_move_of_a_slab_atom_Å": 0.8, "wavenumbers_cm-1": "299i 351 465 525 639 692", "structure_Å": "C1 0.00 0.00 0.08; N2 -0.20 1.52 0.92; Ru(s) -0.04 -0.13 -2.01; Al(s) 1.55 1.24 0.31; Al(s) -1.15 -1.64 0.13; Ru(s) -1.78 1.02 -0.06; Ru(s) 1.53 -1.35 -0.01; Ru(s) -0.03 3.33 0.03"}}, "notes_on_the_results": {"doubts": ["The top moves an atom of the slab by 0.8 Å, so it doesn't simply lie on the face as that was cut."]}, "run_times": ["a search for a fragment's poses with the learned potential PET-MAD (66 atoms): 108 s on 16 vCPUs (Intel Xeon).", "a search for a step's saddles with the learned potential PET-MAD (66 atoms): 247 s on 16 vCPUs (Intel Xeon).", "rev-vdW-DF2 search for a saddle and its ends in our DFT code, with the learned potential PET-MAD choosing the steps, 2 runs (66 atoms): 230 to 1,086 s each on 16 vCPUs (AMD EPYC, Intel Xeon).", "rev-vdW-DF2 relaxation of a slab in our DFT code (64 atoms): 22 s on 16 vCPUs (AMD EPYC).", "rev-vdW-DF2 single point on a slab in our DFT code, with a search for lower electronic states, 3 runs (64 to 66 atoms): 40 to 566 s each on 16 vCPUs (AMD EPYC, Intel Xeon).", "r²SCAN+rVV10 single point on a slab in our DFT code, with a search for lower electronic states, 2 runs (64 to 66 atoms): 60 to 106 s each on 16 vCPUs (AMD EPYC).", "optB88-vdW single point on a slab in our DFT code, with a search for lower electronic states, 2 runs (64 to 66 atoms): 61 to 67 s each on 16 vCPUs (Intel Xeon).", "RPBE single point on a slab in our DFT code, with a search for lower electronic states, 2 runs (64 to 66 atoms): 22 to 39 s each on 16 vCPUs (AMD EPYC, Intel Xeon).", "searches for saddles and their ends with a learned potential, and not DFT (66 atoms): 19 s on one shared H100.", "rev-vdW-DF2 force constants of an adsorbate by finite differences in our DFT code (66 atoms): 164 s on 16 vCPUs (Intel Xeon)."]}